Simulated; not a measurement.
{"formula": "SrSn3Te4", "space_group": "P4/mmm", "property": "effective masses", "method": {"name": "r²SCAN+rVV10 without spin–orbit coupling or phonons, as the bare bands' conductivity masses, averaged over each edge's carriers at 300 K", "program": "The DFT code and BoltzTraP2 26.3.1"}, "notes": ["A carrier's mass is the harmonic mean over directions.", "The distance to the next band is the least at one k-point, among the states within 0.1 eV of the edge.", "Spin–orbit coupling on its heavy atoms can change the masses markedly.", "The remaining notes are on the crystal's structure and ground state.", "The ground state's two gaps alone don't show whether spin–orbit coupling has inverted the bands.", "With spin–orbit coupling a gap in r²SCAN+rVV10 is usually too narrow, unless the bands are inverted, so it needn't be nearer the real one than the gap without."], "caution": "Some of these results are doubtful; see the notes after them.", "structure": {"cell": {"a": 4.54, "c": 12.906}, "sites": [["Sr", "1a", 0, 0, 0], ["Sn", "1b", 0, 0, 0.5], ["Sn", "2h", 0.5, 0.5, 0.2534], ["Te", "1c", 0.5, 0.5, 0], ["Te", "1d", 0.5, 0.5, 0.5], ["Te", "2g", 0, 0, 0.2566]], "relaxed_in": "r²SCAN+rVV10", "starting_structure": "a calculated one, made by putting other elements into a structure from the Materials Project or the Crystallography Open Database and relaxing it with the learned potential PET-OMat"}, "values": {"electron_mass_mₑ": 0.16, "electron_density_of_states_mass_mₑ": 0.4, "effective_density_of_conduction_states_at_300_K_per_cm3": 6.4e+18, "conduction_bottom_at": "X", "distance_to_the_next_conduction_band_eV": 0.0, "hole_mass_mₑ": 0.062, "hole_masses_by_direction_mₑ": {"in the ab plane": 0.057, "along c": 0.072}, "hole_density_of_states_mass_mₑ": 0.092, "effective_density_of_valence_states_at_300_K_per_cm3": 7e+17, "valence_top_at": "X", "distance_to_the_next_valence_band_eV": 0.3}, "ground_state": {"method": "r²SCAN+rVV10", "program": "dft", "energy_above_hull_meV_per_atom": 28, "magnetic_order": "none"}, "notes_on_the_results": {"notes": ["Spin–orbit coupling may invert these bands, which would make these masses false.", "The remaining notes are on the crystal's structure and ground state.", "In r²SCAN+rVV10, a gap as narrow as this crystal's is often half the real one, or less."], "on_the_method": {"known_error": "Spin–orbit coupling takes much of this crystal's gap, so these masses can be far off, which our tests don't cover."}}, "run_times": {"this_property": ["r²SCAN+rVV10 single point with band energies (8 atoms, 100 k-points, bands at 30 k-points): 15 s on 4 vCPUs (AMD EPYC).", "r²SCAN+rVV10 single point with band energies, 5 runs (8 atoms, 100 k-points): from 10 s (bands at 248 k-points) to 28 s (bands at 320 k-points) on 16 vCPUs, summing to 76 s.", "BoltzTraP2, band interpolation and Boltzmann transport (8 atoms, 7 bands, 634 irreducible k-points): 14 s on 4 vCPUs (AMD EPYC).", "Together these used 22 vCPU-minutes."]}}